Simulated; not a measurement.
{"formula": "Fe4Ti2O9", "space_group": "P1", "property": "Bader charges", "method": {"name": "r²SCAN+U (U = 2.5 eV on Fe and 1.4 eV on Ti), with Bader's analysis of the density", "program": "our DFT code", "known_error": "In our tests on over 100 crystals, our DFT code's and VASP's mean charges of an element differed by 0.01 e in the median, and by about 0.3 e at most, in perchlorates, where our DFT code's match a calculation with all the electrons."}, "notes": ["Sites are numbered by element in the order of the structure's list, and are given only where an element's atoms differ by 0.05 e or more.", "A Bader charge is not an oxidation state: in a salt it's usually smaller, and in an alloy it also counts how the atoms share the space.", "Our own script averages the atoms' charges, and gives any maximum of the density on a bond between two like atoms of a non-metal or metalloid to those atoms.", "The remaining notes are on the crystal's structure and ground state.", "In our tests on oxides, the gap in r²SCAN with a U missed measured ones by 0.5 eV on average, and was about as often too wide as too narrow.", "r²SCAN+U can choose the wrong magnetic order, or give one to a crystal that really has none."], "values": {"mean_charges_e": {"Fe": 1.7, "Ti": 2.36, "O": -1.28}, "charges_of_unlike_sites_e": {"Fe1": 1.91, "Fe2": 1.49, "Fe3": 1.54, "Fe4": 1.89, "Fe5": 1.9, "Fe6": 1.49, "Fe7": 1.5, "Fe8": 1.91, "O1": -1.3, "O2": -1.29, "O3": -1.28, "O4": -1.29, "O5": -1.27, "O6": -1.28, "O7": -1.29, "O8": -1.26, "O9": -1.28, "O10": -1.26, "O11": -1.29, "O12": -1.31, "O13": -1.25, "O14": -1.28, "O15": -1.29, "O16": -1.3, "O17": -1.28, "O18": -1.29}, "mean_basin_volumes_Å3": {"Fe": 8.6, "Ti": 7.0, "O": 12.0}}, "structure": {"cell": {"a": 5.512, "b": 7.434, "c": 8.841, "alpha": 112.78, "beta": 105.92, "gamma": 95.39}, "sites": [["Fe", "1a", 0, 0, 0], ["Fe", "1a", -0.0059, 0.4898, -0.0042], ["Fe", "1a", 0.2356, 0.3781, 0.3366], ["Fe", "1a", 0.3099, 0.3333, 0.6602], ["Fe", "1a", 0.3254, 0.8326, 0.6694], ["Fe", "1a", 0.6575, 0.171, 0.3388], ["Fe", "1a", 0.6618, 0.6636, 0.3334], ["Fe", "1a", 0.8951, 0.0407, 0.6641], ["Ti", "1a", 0.2423, 0.8722, 0.3343], ["Ti", "1a", 0.5787, 0.7113, 0.0077], ["Ti", "1a", 0.5831, 0.2167, 0.0027], ["Ti", "1a", 0.8947, 0.5385, 0.6635], ["O", "1a", 0.0059, 0.3316, 0.7619], ["O", "1a", 0.0168, 0.3586, 0.4834], ["O", "1a", 0.2097, 0.0357, 0.5546], ["O", "1a", 0.2314, 0.046, 0.8742], ["O", "1a", 0.2309, 0.0564, 0.2342], ["O", "1a", 0.3268, 0.6469, 0.783], ["O", "1a", 0.3357, 0.6787, 0.4387], ["O", "1a", 0.362, 0.6856, 0.1286], ["O", "1a", 0.5522, 0.3624, 0.2161], ["O", "1a", 0.5587, 0.3929, 0.5541], ["O", "1a", 0.5584, 0.3981, 0.9009], ["O", "1a", 0.6437, 0.9737, 0.439], ["O", "1a", 0.6684, 0.9846, 0.0867], ["O", "1a", 0.674, 0.0048, 0.7929], ["O", "1a", 0.878, 0.7069, 0.888], ["O", "1a", 0.9037, 0.712, 0.197], ["O", "1a", 0.9223, 0.7397, 0.5837], ["O", "1a", 0.965, 0.2839, 0.0941]], "relaxed_in": "r²SCAN+U (U = 2.5 eV on Fe and 1.4 eV on Ti)", "starting_structure": "a calculated one from the Materials Project"}, "ground_state": {"method": "r²SCAN+U", "program": "our DFT code", "energy_above_hull_meV_per_atom": 35, "magnetic_order": "ferrimagnetic"}, "run_times": {"this_property": ["Our DFT code, r²SCAN+U single point with Bader charges (30 atoms, 140 k-points, spin-polarised): 4.9 min on 16 vCPUs (Intel Xeon)."]}}